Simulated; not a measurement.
{"formula": "MgSnO3", "space_group": "Pnma", "property": "Bader charges", "method": {"name": "r²SCAN, with Bader's analysis of the density", "program": "our DFT code", "known_error": "In our tests on over 100 crystals, our DFT code's and VASP's mean charges of an element differed by 0.01 e in the median, and by about 0.3 e at most, in perchlorates, where our DFT code's match a calculation with all the electrons."}, "notes": ["A Bader charge is not an oxidation state: in a salt it's usually smaller, and in an alloy it also counts how the atoms share the space.", "Our own script averages the atoms' charges, and gives any maximum of the density on a bond between two like atoms of a non-metal or metalloid to those atoms.", "The values leave out spin–orbit coupling.", "The remaining notes are on the crystal's structure and ground state.", "The gap in r²SCAN is typically 20 to 30% too narrow, by our tests."], "values": {"mean_charges_e": {"Mg": 1.76, "Sn": 2.58, "O": -1.45}, "mean_basin_volumes_Å3": {"Mg": 5.1, "Sn": 9.7, "O": 13.4}}, "structure": {"cell": {"a": 5.398, "b": 7.73, "c": 5.259}, "sites": [["Mg", "4c", 0.0432, 0.25, 0.5001], ["Sn", "4a", 0, 0, 0], ["O", "4c", 0.4159, 0.25, 0.366], ["O", "8d", 0.1773, 0.5711, 0.3282]], "relaxed_in": "r²SCAN", "starting_structure": "a calculated one from the Alexandria database"}, "ground_state": {"method": "r²SCAN", "program": "our DFT code", "energy_above_hull_meV_per_atom": 74, "magnetic_order": "none"}, "notes_on_the_results": {"notes": ["The remaining notes are on the crystal's structure and ground state.", "Another structure of this formula, one from the Materials Project in space group R-3, lies 65 meV per atom below the crystal."]}, "run_times": {"this_property": ["Our DFT code, r²SCAN single point with Bader charges (20 atoms, 200 k-points): 26 s on 4 vCPUs (AMD EPYC)."]}}